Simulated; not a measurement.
{"formula": "Sr3B2S6", "space_group": "C2/c", "property": "quasiparticle band gap", "method": {"name": "G₀W₀ from r²SCAN, without phonons or spin–orbit coupling, but for the values that name the coupling", "program": "dft", "known_error": "In our tests on 44 semiconductors without heavy atoms, none an oxide, G₀W₀ from r²SCAN missed the measured band gap by 0.15 eV on average, and was more often too wide."}, "notes": ["For the gap with spin–orbit coupling, each band edge is moved as the coupling moves it in r²SCAN.", "Excitons absorb light below this gap: by some tens of meV in a covalent semiconductor, by up to several tenths of an eV in an oxide, and by 1 to 4 eV where molecular ions or separate groups, such as NO₂⁻ or VO₄³⁻, hold them.", "The DFT code gives the quasiparticle levels, and our own scripts extrapolate them in plane waves and k-points and interpolate them onto a denser mesh of k-points.", "Coordinates of k are in the reciprocal axes of the conventional cell."], "caution": "Some of these results are doubtful; see the notes after them.", "values": {"band_gap_eV": 4.2, "gap_type": "indirect, but nearly direct", "valence_top_at": "Γ", "conduction_bottom_at": "near k = (0.61, 0, 0.25)", "least_direct_gap_eV": 4.22, "least_direct_gap_at": "near k = (0.5, 0, −0.5)", "numerical_error_eV": 0.06, "quasiparticle_weight_at_valence_top": 0.79, "quasiparticle_weight_at_conduction_bottom": 0.81, "gap_between_the_same_states_in_r²SCAN_eV": 2.67, "gap_between_the_same_states_with_bare_exchange_eV": 9.5, "band_gap_with_spin_orbit_eV": 4.2, "least_direct_gap_with_spin_orbit_eV": 4.22}, "structure": {"cell": {"a": 10.241, "b": 6.646, "c": 15.512, "beta": 102.3}, "sites": [["Sr", "4e", 0, 0.0192, 0.25], ["Sr", "8f", 0.1628, 0.4862, 0.5868], ["B", "8f", 0.1386, 0.3967, 0.8649], ["S", "8f", 0.0744, 0.2027, 0.9294], ["S", "8f", 0.111, 0.3416, 0.3923], ["S", "8f", 0.2218, 0.3069, 0.7801]], "relaxed_in": "r²SCAN", "starting_structure": "a measured one from the Crystallography Open Database"}, "ground_state": {"method": "r²SCAN", "program": "dft", "energy_above_hull_meV_per_atom": 0, "band_gap_eV": 2.66, "magnetic_order": "none"}, "notes_on_the_results": {"notes": ["Other k-points, in another valley or along a flat band, lie so near an edge in energy that whether the gap is direct is too close to tell. Taken at face value, the valence band is about as high at a point near k = (0.33, 0, 0.33) as at Γ, and the conduction band is 0.04 eV higher at a point near k = (0.33, 0, −0.17) than at a point near k = (0.61, 0, 0.25).", "In r²SCAN the valence-band top is at a point near k = (0.4, 0, −0.63), where G₀W₀'s band is too near its own top to tell which is higher.", "On 16 k-points, with the screening and the empty bands cut off at 100 eV, G₀W₀'s gap is an unconverged 3.99 eV. Extrapolating the mesh, from 4 and 16 points, changes that by 0.00 eV. Extrapolating the basis, by runs with harder PAW files and cutoffs of up to 260 eV on a coarser mesh, and by a remainder that is fitted to higher cutoffs in small cells, changes it by +0.21 eV. An edge lies between the mesh's points, where the correction is interpolated. The numerical error is about ±0.06 eV, mostly from the basis.", "Spin–orbit coupling changes r²SCAN's gap by under 0.02 eV."]}, "run_times": {"this_property": ["G₀W₀@r²SCAN quasiparticle energies with their ground state, 3 runs (22 atoms): from 22 s (3 k-points, 1,243 bands, 100 eV screening cutoff) to 36 s (3 k-points, 1,332 bands, 105 eV screening cutoff) on 4 vCPUs (AMD EPYC), summing to 91 s.", "G₀W₀@r²SCAN quasiparticle energies with their ground state, 2 runs (22 atoms): 30 s (3 k-points, 2,554 bands, 165 eV screening cutoff) and 45 s (16 k-points, 1,243 bands, 100 eV screening cutoff) on 16 vCPUs (AMD EPYC).", "G₀W₀@r²SCAN quasiparticle energies with their ground state (22 atoms, 3 k-points, 4,982 bands, 260 eV screening cutoff): 88 s on 60 vCPUs (Intel Xeon).", "r²SCAN single point with band energies, 2 runs (22 atoms, 24 k-points): 10 s (bands at 4 k-points) and 10 s (bands at 5 k-points) on 4 vCPUs (Intel Xeon 6975P-C).", "r²SCAN+SOC single point with band energies (22 atoms, 24 k-points, with a search for the band edges over many further k-points): 50 s on 16 vCPUs (AMD EPYC).", "Together these used 2.1 vCPU-hours."]}}